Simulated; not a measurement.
{"series": "added HX (1.6 per nm², or 1/4 for each (1×1) cell of the unreconstructed face), on bare Ge(100), with buckled dimers (p(2×2))", "what_changes": "the halogen X", "about": "These values are gathered from the members' own records, and the series may have further members that aren't given here. A pair of members is compared in the methods that have both. The methods disagree on it if two put it in opposite orders, each by more than any stated margin, and it's otherwise too close to tell if one is within that margin. Signs are counted likewise. A percentage is null where the mean size is within the margin. Agreement between methods doesn't show that they're right.", "quantities": [{"quantity": "the mean energy of HX(g) → HX(surface, split or whole), in eV", "methods_and_checks": ["r²SCAN+rVV10, on the lowest structures that a search on learned potentials and DFT's relaxations found. A mean or a change counts from the starting surface. RPBE, rev-vdW-DF2 and HSE06 are single points on the r²SCAN+rVV10 structures and lattice, and of those only rev-vdW-DF2 has dispersion. The cell keeps the untreated lattice, so a modified layer can be strained. Energies have no zero-point, thermal or spin–orbit terms, and none is a barrier. Against measurements, r²SCAN+rVV10 overbound atoms on metals by a mean 12% of their bonds (28% for halogens), where RPBE erred by 5%, and its shifts of levels were off by 38%. Both missed our marks. No binding energy was checked on a semiconductor."], "members": [{"member": "F", "note": "The added atoms lie on the surface, and break none of its back bonds. Still whole: 0 of the 2 HF.", "r²SCAN+rVV10": -1.67, "RPBE": -1.06, "rev-vdW-DF2": -1.27, "HSE06": -1.46}, {"member": "Cl", "note": "The added atoms lie on the surface, and break none of its back bonds. Still whole: 0 of the 2 HCl.", "r²SCAN+rVV10": -1.97, "RPBE": -1.3, "rev-vdW-DF2": -1.59, "HSE06": -1.77}, {"member": "Br", "note": "The added atoms lie on the surface, and break none of its back bonds. Still whole: 0 of the 2 HBr.", "r²SCAN+rVV10": -2.16, "RPBE": -1.47, "rev-vdW-DF2": -1.79, "HSE06": -1.94}], "agreement": {"margin": 0.03, "all methods": {"on_each_member's_sign": {"agree": 3, "disagree": 0}, "on_each_pair's_order": {"agree": 3, "disagree": 0}}, "RPBE against r²SCAN+rVV10": {"on_each_member's_sign": {"agree": 3, "disagree": 0}, "on_each_pair's_order": {"agree": 3, "disagree": 0}, "mean_difference": 0.657, "mean_absolute_difference_as_percent_of_the_mean_size": 34.0, "mean_absolute_difference_in_changes_between_members_as_percent_of_their_mean_size": 16.3}, "rev-vdW-DF2 against r²SCAN+rVV10": {"on_each_member's_sign": {"agree": 3, "disagree": 0}, "on_each_pair's_order": {"agree": 3, "disagree": 0}, "mean_difference": 0.383, "mean_absolute_difference_as_percent_of_the_mean_size": 19.8, "mean_absolute_difference_in_changes_between_members_as_percent_of_their_mean_size": 6.1}, "HSE06 against r²SCAN+rVV10": {"on_each_member's_sign": {"agree": 3, "disagree": 0}, "on_each_pair's_order": {"agree": 3, "disagree": 0}, "mean_difference": 0.21, "mean_absolute_difference_as_percent_of_the_mean_size": 10.9, "mean_absolute_difference_in_changes_between_members_as_percent_of_their_mean_size": 4.1}}}, {"quantity": "the rise of the vacuum level over the slab's inside, in eV", "methods_and_checks": ["r²SCAN+rVV10, on the lowest structures that a search on learned potentials and DFT's relaxations found. A mean or a change counts from the starting surface. RPBE, rev-vdW-DF2 and HSE06 are single points on the r²SCAN+rVV10 structures and lattice, and of those only rev-vdW-DF2 has dispersion. The cell keeps the untreated lattice, so a modified layer can be strained. Energies have no zero-point, thermal or spin–orbit terms, and none is a barrier. Against measurements, r²SCAN+rVV10 overbound atoms on metals by a mean 12% of their bonds (28% for halogens), where RPBE erred by 5%, and its shifts of levels were off by 38%. Both missed our marks. No binding energy was checked on a semiconductor."], "members": [{"member": "F", "r²SCAN+rVV10": 0.53, "RPBE": 0.56, "rev-vdW-DF2": 0.58, "HSE06": 0.59}, {"member": "Cl", "r²SCAN+rVV10": 0.5, "RPBE": 0.55, "rev-vdW-DF2": 0.55, "HSE06": 0.56}, {"member": "Br", "r²SCAN+rVV10": 0.42, "RPBE": 0.46, "rev-vdW-DF2": 0.46, "HSE06": 0.47}], "agreement": {"margin": 0.03, "all methods": {"on_each_member's_sign": {"agree": 3, "disagree": 0}, "on_each_pair's_order": {"agree": 2, "disagree": 0, "too_close_to_tell": 1}}, "RPBE against r²SCAN+rVV10": {"on_each_member's_sign": {"agree": 3, "disagree": 0}, "on_each_pair's_order": {"agree": 2, "disagree": 0, "too_close_to_tell": 1}, "mean_difference": 0.04, "mean_absolute_difference_as_percent_of_the_mean_size": 8.3, "mean_absolute_difference_in_changes_between_members_as_percent_of_their_mean_size": 18.2}, "rev-vdW-DF2 against r²SCAN+rVV10": {"on_each_member's_sign": {"agree": 3, "disagree": 0}, "on_each_pair's_order": {"agree": 2, "disagree": 0, "too_close_to_tell": 1}, "mean_difference": 0.0467, "mean_absolute_difference_as_percent_of_the_mean_size": 9.7, "mean_absolute_difference_in_changes_between_members_as_percent_of_their_mean_size": 9.1}, "HSE06 against r²SCAN+rVV10": {"on_each_member's_sign": {"agree": 3, "disagree": 0}, "on_each_pair's_order": {"agree": 2, "disagree": 0, "too_close_to_tell": 1}, "mean_difference": 0.0567, "mean_absolute_difference_as_percent_of_the_mean_size": 11.7, "mean_absolute_difference_in_changes_between_members_as_percent_of_their_mean_size": 9.1}}}, {"quantity": "the energy to take off GeX(g), in eV", "methods_and_checks": ["r²SCAN+rVV10. Each value is one local removal from the lowest structure that a search found, with ligands from within 5 Å. What stays behind was only relaxed, so a value is an upper bound, and can jump by several eV between members with the atom that was within reach and how well its hole heals. All the methods share those structures, so their agreement doesn't make such a jump a trend in etching. None has been checked against a measurement. RPBE, rev-vdW-DF2 and HSE06 are single points on the r²SCAN+rVV10 structures and lattice, and of those only rev-vdW-DF2 has dispersion. The cell keeps the untreated lattice, so a modified layer can be strained. Energies have no zero-point, thermal or spin–orbit terms, and none is a barrier."], "members": [{"member": "F", "note": "Bonds cut: 3 Ge–Ge and 1 Ge–F. It had none of its 1 ligand, and took 1 from other atoms. Its own record lists a doubt.", "r²SCAN+rVV10": 4.57, "RPBE": 3.33, "rev-vdW-DF2": 3.78, "HSE06": 4.34}, {"member": "Cl", "note": "Bonds cut: 3 Ge–Ge and 1 Ge–Cl. It had none of its 1 ligand, and took 1 from other atoms. Its own record lists a doubt.", "r²SCAN+rVV10": 4.64, "RPBE": 3.34, "rev-vdW-DF2": 3.89, "HSE06": 4.36}, {"member": "Br", "note": "Bonds cut: 3 Ge–Ge and 1 Ge–Br. It had none of its 1 ligand, and took 1 from other atoms. Its own record lists a doubt.", "r²SCAN+rVV10": 4.64, "RPBE": 3.35, "rev-vdW-DF2": 3.93, "HSE06": 4.36}], "agreement": {"margin": 0.03, "all methods": {"on_each_member's_sign": {"agree": 3, "disagree": 0}, "on_each_pair's_order": {"agree": 0, "disagree": 0, "too_close_to_tell": 3}}, "RPBE against r²SCAN+rVV10": {"on_each_member's_sign": {"agree": 3, "disagree": 0}, "on_each_pair's_order": {"agree": 0, "disagree": 0, "too_close_to_tell": 3}, "mean_difference": -1.28, "mean_absolute_difference_as_percent_of_the_mean_size": 27.7, "mean_absolute_difference_in_changes_between_members_as_percent_of_their_mean_size": 85.7}, "rev-vdW-DF2 against r²SCAN+rVV10": {"on_each_member's_sign": {"agree": 3, "disagree": 0}, "on_each_pair's_order": {"agree": 2, "disagree": 0, "too_close_to_tell": 1}, "mean_difference": -0.75, "mean_absolute_difference_as_percent_of_the_mean_size": 16.2, "mean_absolute_difference_in_changes_between_members_as_percent_of_their_mean_size": 114.3}, "HSE06 against r²SCAN+rVV10": {"on_each_member's_sign": {"agree": 3, "disagree": 0}, "on_each_pair's_order": {"agree": 0, "disagree": 0, "too_close_to_tell": 3}, "mean_difference": -0.263, "mean_absolute_difference_as_percent_of_the_mean_size": 5.7, "mean_absolute_difference_in_changes_between_members_as_percent_of_their_mean_size": 71.4}}}, {"quantity": "the energy to take off GeX₂(g), in eV", "methods_and_checks": ["r²SCAN+rVV10. Each value is one local removal from the lowest structure that a search found, with ligands from within 5 Å. What stays behind was only relaxed, so a value is an upper bound, and can jump by several eV between members with the atom that was within reach and how well its hole heals. All the methods share those structures, so their agreement doesn't make such a jump a trend in etching. None has been checked against a measurement. RPBE, rev-vdW-DF2 and HSE06 are single points on the r²SCAN+rVV10 structures and lattice, and of those only rev-vdW-DF2 has dispersion. The cell keeps the untreated lattice, so a modified layer can be strained. Energies have no zero-point, thermal or spin–orbit terms, and none is a barrier."], "members": [{"member": "F", "note": "Bonds cut: 3 Ge–Ge, 1 Ge–H and 2 Ge–F. It had none of its 2 ligands, and took 2 from other atoms. With the rest in its lowest known form it would be 3.33 eV in r²SCAN+rVV10.", "r²SCAN+rVV10": 3.44, "RPBE": 2.1, "rev-vdW-DF2": 2.54, "HSE06": 3.14}, {"member": "Cl", "note": "Bonds cut: 3 Ge–Ge, 1 Ge–H and 2 Ge–Cl. It had none of its 2 ligands, and took 2 from other atoms. With the rest in its lowest known form it would be 3.84 eV in r²SCAN+rVV10.", "r²SCAN+rVV10": 3.96, "RPBE": 2.45, "rev-vdW-DF2": 3.07, "HSE06": 3.57}, {"member": "Br", "note": "Bonds cut: 3 Ge–Ge and 2 Ge–Br. It had none of its 2 ligands, and took 2 from other atoms. With the rest in its lowest known form it would be 4.00 eV in r²SCAN+rVV10.", "r²SCAN+rVV10": 4.12, "RPBE": 2.68, "rev-vdW-DF2": 3.26, "HSE06": 3.82}], "agreement": {"margin": 0.03, "all methods": {"on_each_member's_sign": {"agree": 3, "disagree": 0}, "on_each_pair's_order": {"agree": 3, "disagree": 0}}, "RPBE against r²SCAN+rVV10": {"on_each_member's_sign": {"agree": 3, "disagree": 0}, "on_each_pair's_order": {"agree": 3, "disagree": 0}, "mean_difference": -1.43, "mean_absolute_difference_as_percent_of_the_mean_size": 37.2, "mean_absolute_difference_in_changes_between_members_as_percent_of_their_mean_size": 25.0}, "rev-vdW-DF2 against r²SCAN+rVV10": {"on_each_member's_sign": {"agree": 3, "disagree": 0}, "on_each_pair's_order": {"agree": 3, "disagree": 0}, "mean_difference": -0.883, "mean_absolute_difference_as_percent_of_the_mean_size": 23.0, "mean_absolute_difference_in_changes_between_members_as_percent_of_their_mean_size": 5.9}, "HSE06 against r²SCAN+rVV10": {"on_each_member's_sign": {"agree": 3, "disagree": 0}, "on_each_pair's_order": {"agree": 3, "disagree": 0}, "mean_difference": -0.33, "mean_absolute_difference_as_percent_of_the_mean_size": 8.6, "mean_absolute_difference_in_changes_between_members_as_percent_of_their_mean_size": 13.2}}}]}